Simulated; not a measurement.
{"formula": "KF", "space_group": "Fm-3m", "property": "relaxed structure and formation energy", "method": {"name": "r²SCAN", "program": "our DFT code", "known_error": "On oxides and halides in our tests, it missed measured formation enthalpies by 0.07 eV per atom and volumes by 1% on average. Its competing phases and elements may have used one too. Put on one zero, their energies agreed within 0.13 meV per atom in nine of ten, but about one magnetic run in fifty ended in another state."}, "notes": ["A learned potential took the relaxation's first steps, and DFT finished it. No distortion of lower symmetry was looked for, except any that an order of spins or orbitals brings, so the crystal may be unstable against one.", "The hull is built from a list of measured and predicted phases of these elements, in the same method. Most of those were relaxed by a learned potential and then loosely by DFT, which in a few left the potential's cell as it was.", "The formation energy is relative to bcc K and F₂ molecules.", "The gap of a halide in r²SCAN is typically 25 to 35% too narrow, by our tests."], "structure": {"cell": {"a": 5.318}, "sites": [["K", "4a", 0, 0, 0], ["F", "4b", 0.5, 0.5, 0.5]], "relaxed_in": "r²SCAN", "before_relaxation": {"source": "a measured one from the Crystallography Open Database", "space_group": "Fm-3m", "cell": {"a": 5.347}, "sites": [["K", "4a", 0, 0, 0], ["F", "4b", 0.5, 0.5, 0.5]]}}, "values": {"formation_energy_eV_per_atom": -2.929, "energy_above_hull_meV_per_atom": 0, "cohesive_energy_eV_per_atom": 3.79, "band_gap_eV": 6.91, "gap_is_direct": true, "least_direct_gap_eV": 6.91, "density_g_per_cm3": 2.57, "volume_Å3_per_atom": 18.8, "magnetic_order": "none", "dimensions_of_bonding": 3, "is_polar": false, "nearest_neighbours_Å": {"K–F": 2.66}, "neighbours": {"K": "6 F at 2.66 Å [KF₆ octahedron]", "F": "6 K at 2.66 Å"}, "shortest_distances_of_other_pairs_Å": {"K–K": 3.76}, "lowest_mixture_of_other_formulas": [{"formula": "K5F6", "space_group": "C2/m", "share_of_atoms": 0.917, "formation_energy_eV_per_atom": -2.596, "structure_is_from": "Alexandria"}, {"formula": "K", "share_of_atoms": 0.083}], "energy_above_that_mixture_meV_per_atom": -549}, "measured": ["Measured at an unlisted temperature: a = 5.347 Å (Wyckoff, Crystal Structures, volume 1, 1963; COD 9008652). The relaxed volume is 1.6% smaller.", "The measured enthalpy of formation is −2.946 eV per atom, at room temperature, taken here to be of the form with space group Fm-3m (quoted by Friedrich et al., arXiv:1811.08952, 2018).", "The measured band gap is 10.8 eV, at an unstated temperature, taken here to be of the form with space group Fm-3m (quoted by Aguado et al., arXiv:cond-mat/9809176, 1998).", "The measured optical gap is 9.8 eV, at an unstated temperature, from the lowest absorption peak, taken here to be of the form with space group Fm-3m (quoted by Onishi and Fu, arXiv:2406.06783, 2024).", "The measured bulk modulus is 34.2 GPa, at 4.2 K (quoted by Doll and Stoll, arXiv:cond-mat/9707218, 1997).", "The measured isotropic shear modulus is 16.7 GPa (quoted by Toher et al., arXiv:1611.05714, 2016).", "The measured isotropic Poisson's ratio is 0.275 (quoted by Toher et al., arXiv:1611.05714, 2016).", "The measured longitudinal speed of sound is 4.64 km/s, at 298 K (quoted by Belomestnykh, 2004).", "The measured transverse speed of sound is 2.59 km/s, at 298 K (quoted by Belomestnykh, 2004).", "The measured Debye temperature is 336 K, from elastic constants at 4.2 K (Lewis et al., Physical Review, 1967).", "The measured melting point is 1131 K (quoted by Walz and Van der Spoel, Chemical Communications, 2019).", "The measured heat capacity is 24.5 J/(K·mol of atoms), at 300 K (quoted by Nath et al., arXiv:1603.06924, 2016).", "The measured standard entropy is 33.3 J/(K·mol of atoms), at 298 K (quoted by the CRC Handbook of Chemistry and Physics, 2000).", "The measured linear thermal expansion is 34.8 × 10⁻⁶/K, at room temperature (quoted by Li, Journal of Physical and Chemical Reference Data, 1976).", "The measured Grüneisen parameter is 1.52, at room temperature (quoted by Abou Haibeh and Huberman, arXiv:2311.05107, 2023).", "The measured thermal conductivity of the lattice is 7.1 W/(m K), at room temperature (quoted by Abou Haibeh and Huberman, arXiv:2311.05107, 2023).", "The measured highest infrared-active phonon that isn't an LO mode is 191 cm⁻¹, by far-infrared transmission, on a film (Fuller, thesis, 1965).", "The measured static permittivity is 5.11, at 4.2 K (quoted by Li, Journal of Physical and Chemical Reference Data, 1976).", "The measured electronic permittivity is 1.85 (quoted by Onishi and Fu, arXiv:2406.06783, 2024).", "The measured refractive index is 1.362 (quoted by Fleischer et al., U.S. Geological Survey Bulletin 1627, 1984).", "The measured isotropic chemical shift of its F atoms is −133.3 ppm, relative to CFCl₃, by magic-angle-spinning NMR (Sadoc et al., arXiv:1105.1645, 2011).", "The measured elastic constants are C₁₁ = 64.9 GPa, C₁₂ = 15.2 GPa and C₄₄ = 12.3 GPa, at room temperature, on a single crystal (quoted by Yousefpour and Bhattacharya, arXiv:2612.09144, 2026).", "A measured enthalpy of formation is usually for about 298 K, and from the elements in their standard states. It includes zero-point motion and the heat that the compound and its elements take up from 0 K, which a calculated formation energy leaves out.", "A measured gap includes the effects of vibrations and of spin–orbit coupling, which usually narrow it, and an optical one is lower again by the exciton's binding. Where the gap is indirect, a value that isn't said to be direct or indirect may be the lowest direct gap.", "Measured: band gap 10.9 eV.", "Measured: band gap 10.8 eV (rock salt, mostly low-temperature values).", "Measured: band gap 10.8 eV.", "Measured: cohesive energy 731 kJ/mol (heats of formation).", "Measured: cohesive energy 3.77 eV per atom (enthalpy of atomisation).", "Measured: cohesive energy 735 kJ/mol (atomization energy of the solid, per formula unit).", "Measured: density 2.528 g/cm³.", "Measured: density 2.48 g/cm³ (NaCl type, 293 K).", "Measured: density 2.505 g/cm³.", "Measured: formation enthalpy -568.7 kJ/mol (298 K, thermochemical table).", "Measured: formation enthalpy -567.3 kJ/mol (298 K).", "Measured: formation enthalpy -134.5 kcal/mol (from solid metal and gaseous halogen).", "Measured: volume 19.11 Å³/atom (diffraction)."], "notes_on_the_results": {"notes": ["Only estimates put some other structures of this formula higher, so one may still be lower. They rest partly on a stored DFT result in ABINIT's r²SCAN, shifted by a fit to the scale of our DFT code's r²SCAN, and partly on a structure that a learned potential relaxed, and DFT didn't. The nearest are in space groups Pm-3m and P6_3mc, and are estimated to lie about 55 and 115 meV per atom higher.", "The relaxed crystal is itself among the listed phases, one from the Materials Project, and the Materials Project or the COD lists a sample in its space group.", "No moments survive from a start with parallel spins.", "The band gap is direct, at Γ."]}, "run_times": {"relaxation_and_ground_state": ["Our DFT code, r²SCAN single point, 2 runs (2 atoms): 4 s (6×6×6 k-mesh, spin-polarised) and 4 s (1,024 k-points) on 4 vCPUs (AMD EPYC).", "Our DFT code, r²SCAN relaxation (2 atoms, 6×6×6 k-mesh, 5 steps): 5 s on 4 vCPUs (AMD EPYC).", "Our DFT code, r²SCAN single point with band energies, 2 runs (2 atoms, 6×6×6 k-mesh): 4 s (bands at 68 k-points) and 4 s (bands at 2 k-points) on 4 vCPUs (AMD EPYC).", "Together these used 84 vCPU-seconds."]}}